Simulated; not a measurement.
{"formula": "Mo2SeS3", "space_group": "P-6m2", "property": "point defect", "of": {"defect": "S vacancy", "site": ["S", "2g", 0, 0, 0.307]}, "method": {"name": "HSE06 supercell at one k-point, with the atoms held where r²SCAN+rVV10 left them after a search in PBEsol, and corrected for its size", "program": "VASP 6.6.1, with our DFT code for the band gap and the permittivities, and pydefect 0.10.1 for the correction", "known_error": "Seven anion vacancies' levels were 0.5 eV from measured ones on average."}, "caution": "Some of these results are doubtful; see the notes after them.", "values": {}, "structure": {"cell": {"a": 3.204, "c": 25.206}, "sites": [["Mo", "1a", 0, 0, 0], ["Mo", "1b", 0, 0, 0.5], ["Mo", "2h", "1/3", "2/3", 0.2456], ["Se", "2h", "1/3", "2/3", 0.4328], ["S", "2g", 0, 0, 0.1843], ["S", "2g", 0, 0, 0.307], ["S", "2h", "1/3", "2/3", 0.0613]], "relaxed_in": "r²SCAN+rVV10", "starting_structure": "a calculated one from the Alexandria database"}, "ground_state": {"method": "r²SCAN+rVV10", "program": "our DFT code", "energy_above_hull_meV_per_atom": 9, "magnetic_order": "none"}, "notes_on_the_results": {"notes": ["Charges from +2 to −2 were calculated, in a supercell of 108 atoms whose images lie 9.6 Å apart. There, at one mean-value k-point, away from Γ, VASP relaxed eleven defect structures with PBEsol, and then, with r²SCAN+rVV10, the best at each charge that the defect held. A relaxation stops, often at its first step in the second functional, once it is predicted to gain under 4 meV more in the first or 8 meV in the second, and that gain is counted. One that runs out of steps may have up to 50 meV left. The size correction (after Kumagai and Oba) uses a static permittivity taken as 6.1 to 15.4 by axis. In our DFT code's perturbation theory with r²SCAN a polar vibration is too near zero in frequency to fix the permittivity, and that vibration is taken as real and very soft. Of three sites it is on the one that is lowest at a charge of +2, by 0.01 and 0.01 eV in PBEsol. Its other charges were started only there, and on another site its levels may differ.", "VASP then ran HSE06 on three of the defect's structures and on the perfect cell, with the atoms held. Those are the states that were stable in r²SCAN or might become so, and the hybrid hasn't tested any other charge. The valence-band top is the perfect cell's highest level, moved by r²SCAN's step from its k-point to the true top, and the gap of 1.2 eV is HSE06's by our DFT code.", "Its levels in HSE06 aren't settled, since not every run finished soundly.", "Counting from the valence-band top, the study from r²SCAN+rVV10's energies, in the same gap, has (0/−1) at 0.88 eV; (−1/−2) at 0.90 eV.", "These further numbers aren't settled. By HSE06's own states, at 0 and −1, (0/−1) lies 0.45 eV below the conduction-band bottom.", "The remaining notes are on the crystal's structure and ground state.", "The crystal's relaxation began in space group P3m1 with 12 atoms in the primitive cell, and ended within 0.03 Å of the higher symmetry of space group P-6m2.", "At its size, the gap in r²SCAN+rVV10 is typically 20 to 40% too narrow, by our tests, and can be under half the real one."]}, "run_times": {"this_property": ["Our DFT code, r²SCAN single point, 2 runs (12 atoms): 6 s (49 k-points) and 17 s (288 k-points) on 4 vCPUs (AMD EPYC).", "Our DFT code, r²SCAN single point with band energies (12 atoms, 200 k-points, bands at 91 k-points): 9 s on 16 vCPUs (AMD EPYC).", "Our DFT code, r²SCAN single point with band energies, 2 runs (12 atoms): 15 s (200 k-points, bands at 13 k-points) and 17 s (162 k-points, bands at 4 k-points) on 4 vCPUs (AMD EPYC).", "Our DFT code, HSE06 single point with band energies (12 atoms, 162 k-points, bands at 2 k-points): 2.5 min on 16 vCPUs (AMD EPYC).", "Our DFT code, HSE06 single point (12 atoms, 162 k-points): 1.8 min on 16 vCPUs (AMD EPYC).", "Our DFT code, r²SCAN DFPT Γ-point phonons, permittivity and Born charges with their ground state (12 atoms, 200 k-points, further k-points of its own for the field's response): 71 s on 16 vCPUs (AMD EPYC).", "pydefect, finite-size charge corrections, 12 runs: 2 to 7 s each on 4 vCPUs (AMD EPYC), summing to 51 s.", "Its runs, timed or not, include those on the perfect crystal, and the semilocal search for the defect's structures."]}}